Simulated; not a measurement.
{"formula": "Cs2Se", "space_group": "Pnma", "property": "dielectric response", "method": {"name": "r²SCAN perturbation theory for the field, and r²SCAN+rVV10 finite displacements for the vibrations, at 0 K", "program": "dft", "known_error": "In our tests against measurements, in r²SCAN, electronic permittivities of main-group and closed-shell compounds were typically 4% too high (65 crystals), and static ones under 20 were 4% off (85, mostly measured at room temperature)."}, "notes": ["The indices and the reflectance, at normal incidence, hold well below the gap and above the vibrations, and the polarisability is by Clausius and Mossotti's relation. A single permittivity is a mean over directions, and the single index and the reflectance follow from the mean electronic permittivity. The principal indices are listed lowest first, and the birefringence is their spread.", "Tensors have x along a and y in the plane of a and b, and a Born tensor is that of the atom at its site's listed position, with a row for each direction of the field. An element's sites are numbered in the structure's order.", "The listed frequencies are harmonic, at Γ and transverse, with each degenerate set given once. Stability away from Γ wasn't calculated.", "The remaining notes are on the crystal's structure and ground state.", "The gap in r²SCAN+rVV10 is typically 20 to 30% too narrow, by our tests."], "structure": {"cell": {"a": 8.61, "b": 5.528, "c": 10.777}, "sites": [["Cs", "4c", 0.0292, 0.25, 0.1806], ["Cs", "4c", 0.1535, 0.25, 0.5729], ["Se", "4c", 0.2411, 0.25, 0.8893]], "relaxed_in": "r²SCAN+rVV10", "starting_structure": "a calculated one from the Materials Project"}, "values": {"static_permittivity": 8.65, "electronic_permittivity": 3.85, "ionic_permittivity": 4.8, "refractive_index": 1.96, "principal_refractive_indices": [1.951, 1.955, 1.983], "birefringence": 0.032, "reflectance_below_the_gap": 0.106, "electronic_polarisability_Å3_per_formula_unit": 14.9, "static_permittivity_tensor": [[9.17, 0, 0], [0, 8.44, 0], [0, 0, 8.34]], "electronic_permittivity_tensor": [[3.81, 0, 0], [0, 3.82, 0], [0, 0, 3.93]], "born_charges_e": [{"site": "Cs1", "mean": 1.22, "tensor": [[1.17, 0, 0.02], [0, 1.31, 0], [0.04, 0, 1.18]]}, {"site": "Cs2", "mean": 1.1, "tensor": [[1.1, 0, -0.06], [0, 1.01, 0], [-0.07, 0, 1.19]]}, {"site": "Se", "mean": -2.32, "tensor": [[-2.27, 0, 0], [0, -2.32, 0], [-0.08, 0, -2.36]]}], "infrared_active_frequencies_cm-1": [35, 37, 57, 58, 58, 69, 76, 80, 85, 97, 109, 118], "permittivity_that_each_adds": [0.15, 0.2, 0.04, 0.51, 0.33, 0.01, 0.05, 1.45, 0.25, 1.03, 0.72, 0.06], "other_optical_frequencies_cm-1": [27, 33, 40, 42, 43, 47, 47, 49, 50, 52, 57, 60, 61, 71, 82, 95, 98, 98, 100, 110, 116], "highest_polar_longitudinal_frequency_cm-1": 141}, "ground_state": {"method": "r²SCAN+rVV10", "program": "dft", "energy_above_hull_meV_per_atom": 0, "magnetic_order": "none"}, "notes_on_the_results": {"notes": ["Of the 4.80 that the ions add to the mean permittivity, 1.45 comes from the vibration at 80 cm⁻¹ (kinetic energy 72% Se and 28% Cs), 1.03 from that at 97 cm⁻¹ (69% Se and 31% Cs) and 0.72 from that at 109 cm⁻¹ (69% Se and 31% Cs). The lowest vibration that adds 0.1 or more is at 35 cm⁻¹ (86% Cs and 14% Se), and adds 0.15. The polar vibrations' mean frequency, weighted by what each adds and taken over inverse squares, is 70 cm⁻¹.", "The lowest optical vibration's kinetic energy is 76% Cs and 24% Se, and the highest one's 91% Se.", "The structure's symmetry forbids piezoelectricity."]}, "run_times": {"this_property": ["r²SCAN+rVV10 finite-difference Γ-point phonons with their ground state (12 atoms, 36 k-points): 6 s on one H100 GPU.", "r²SCAN DFPT permittivity and Born charges with their ground state (12 atoms, 36 k-points, further k-points of its own for the field's response): 1.9 min on 4 vCPUs (Intel Xeon Platinum 8488C).", "Together these used 7.8 vCPU-minutes and 6 s of an H100."]}}